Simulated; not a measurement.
{"material": "amorphous Hf₆₄Al₃₆ oxide", "family": "amorphous high-κ oxides", "design": {"base": "Hf", "second": "Al", "second_percent": 36, "third": null, "third_percent": 0, "fourth": null, "fourth_percent": 0, "nitrogen": 0}, "nominal_atomic_percent": {"Al": 12.77, "Hf": 22.7, "O": 64.54}, "method": "One cell of this glass, which learned potentials quenched from the melt and DFT then relaxed. One cell's values scatter about the glass's. Springs kept the hot anions from pairing. So fast a quench leaves more disorder than a real glass has, and the composition may really crystallise or unmix. VASP then calculated the cells in r²SCAN+rVV10 at one k-point, without spin. A cell counts as relaxed if no force is over 0.15 eV/Å. A learned potential proposes how the ions follow a strain or a field, and directions in which it slides are pinned. That can leave one cell's modulus a fifth too high. The moduli are Voigt's averages, an upper bound. Neighbours are counted within 1.32 times the cation's usual distance to its three nearest anions, and their means are over the cations. The mean bond length averages each kind of bond's median. The formation energy is from the elements' crystals and molecules, whose runs had their own cutoff and k-meshes, with no correction. The electrons' responses are plain r²SCAN's. The spectrum is of independent electrons on a finer mesh, with the empty bands raised by HSE06's shift. Tauc's line is fitted where α is 30,000 to 200,000 per cm, and no gap is given where it ends well below the cells' lowest transitions. The index is at 633 nm, from ε∞ in a finite field, with that spectrum's dispersion.", "check_against_measurements": {"summary": "Against measurements on dense films and bulk glasses of oxides and oxynitrides, this method's mean error, and its root-mean-square error in a change, were: density 1% low and 5% (45 cases); Young's modulus 18% low and 21% (29 cases); index 1% high and 3% (34 cases); dielectric constant κ 3% low and 37% (76 cases); Tauc gap 13% low and 23% (31 cases, and 1 with no value). Over amorphous materials of all sorts, they were 1% high and 2% for 50 bond lengths, and 1% high and 13% for 53 coordination numbers. No formation energy or thermal conductivity was compared.", "properties": {"density": {"bar": "met", "least_change_taken_as_resolved": "12%"}, "Young's modulus": {"bar": "missed, with an error in a change of 21% (23% among films), against a bar of 11% and 64% for predicting no change", "least_change_taken_as_resolved": "26%"}, "refractive index": {"bar": "missed, with an error in a change of 4.1% among films, against a bar of 3.5% and 19% for predicting no change", "least_change_taken_as_resolved": "7%"}, "dielectric constant κ": {"bar": "missed, with an error in a change of 37% (45% among films), against a bar of 15% and 90% for predicting no change", "least_change_taken_as_resolved": "57%"}, "Tauc gap": {"bar": "missed, with an error in a change of 23%, against a bar of 9% and 39% for predicting no change", "least_change_taken_as_resolved": "26%"}, "mean bond length": {"bar": "missed, with an error in a change of 2.7% among films, against a bar of 2% and 22% for predicting no change", "least_change_taken_as_resolved": "4%"}, "mean coordination number": {"bar": "missed, with an error in a change of 13% (15% among films), against a bar of 10% and 69% for predicting no change", "least_change_taken_as_resolved": "17%"}}}, "atoms_in_the_cell": {"Al": 12, "Hf": 23, "O": 64}, "density_g_per_cm3": 7.699, "youngs_modulus_gpa": 148.488, "mean_coordination": 5.714, "mean_bond_length_angstrom": 2.032, "formation_energy_ev_per_atom": -3.536, "static_dielectric_constant": 15.341, "refractive_index": 1.973, "tauc_gap_ev": 5.607, "bulk_modulus_gpa": 117.063, "shear_modulus_gpa": 57.616, "electronic_dielectric_constant": 3.795, "hse06_gap_between_levels_at_gamma_ev": 5.51, "failures": [], "structure_from_the_learned_potential": {"cubic_cell_side_angstrom": 10.589, "positions_angstrom": {"Al": [[3.981, 4.08, 1.096], [5.646, 8.581, 0.576], [7.946, 1.691, 5.605], [3.429, 6.889, 1.834], [6.775, 5.79, 9.087], [0.97, 4.413, 6.376], [3.671, 10.395, 3.55], [6.582, 10.575, 2.769], [8.573, 9.564, 0.803], [6.157, 9.529, 5.442], [3.472, 2.21, 6.049], [9.844, 9.099, 3.259]], "Hf": [[5.886, 3.266, 3.927], [9.309, 3.88, 3.371], [8.989, 4.442, 7.54], [1.695, 5.291, 9.586], [9.973, 6.522, 4.873], [0.892, 2.85, 1.112], [2.867, 7.345, 5.094], [6.547, 9.619, 8.59], [1.478, 9.933, 1.048], [9.522, 7.824, 8.983], [6.765, 5.876, 2.312], [1.593, 9.968, 7.705], [9.437, 9.869, 6.404], [4.193, 7.594, 7.976], [9.37, 1.173, 9.463], [3.344, 1.688, 9.183], [6.161, 1.595, 0.462], [2.247, 4.21, 3.832], [8.561, 4.36, 0.265], [6.32, 2.502, 7.908], [0.201, 6.701, 1.584], [0.91, 1.034, 4.547], [6.567, 6.383, 5.964]], "O": [[9.329, 8.535, 4.919], [7.617, 0.738, 8.359], [9.512, 3.216, 9.35], [9.964, 4.332, 5.593], [9.615, 9.594, 9.872], [8.841, 6.216, 1.267], [1.469, 5.851, 5.505], [9.524, 3.016, 1.522], [4.461, 6.685, 6.075], [3.059, 6.065, 3.395], [0.897, 10.029, 5.778], [10.449, 0.499, 7.928], [1.827, 3.071, 5.744], [0.399, 5.201, 3.163], [2.109, 7.97, 1.338], [3.178, 6.062, 8.554], [2.654, 3.401, 2.068], [4.437, 2.678, 0.162], [9.672, 1.141, 5.36], [7.572, 10.537, 5.634], [0.095, 8.397, 7.549], [5.32, 0.871, 9.231], [8.594, 5.811, 9.146], [2.73, 1.004, 7.317], [8.577, 6.228, 6.505], [2.725, 8.447, 6.909], [6.177, 7.041, 8.045], [5.171, 7.36, 1.753], [2.034, 3.164, 9.865], [7.053, 3.009, 9.952], [6.572, 5.532, 0.195], [7.916, 2.785, 4.261], [0.39, 7.63, 3.469], [0.519, 6.971, 9.99], [3.262, 8.752, 3.89], [0.645, 2.725, 3.346], [4.001, 3.417, 4.695], [7.316, 8.573, 10.468], [5.405, 10.29, 4.033], [4.273, 2.823, 7.672], [7.577, 4.093, 2.141], [6.627, 7.951, 4.906], [3.005, 0.99, 4.685], [0.382, 1.061, 0.372], [6.17, 1.731, 2.516], [3.183, 5.579, 0.602], [5.708, 10.181, 1.271], [2.318, 10.429, 9.662], [6.741, 4.56, 7.778], [4.828, 8.661, 9.62], [0.45, 10.433, 3.022], [8.127, 9.711, 2.627], [8.153, 8.802, 7.705], [8.541, 5.86, 3.732], [10.061, 8.704, 1.469], [8.251, 2.695, 7.034], [6.266, 5.183, 4.406], [0.397, 4.785, 0.56], [2.939, 0.177, 1.975], [0.481, 4.823, 7.961], [5.151, 4.484, 2.313], [6.054, 2.146, 5.849], [8.044, 0.67, 0.429], [5.361, 9.411, 7.013]]}}, "structure_relaxed_by_dft": {"cubic_cell_side_angstrom": 10.556, "positions_angstrom": {"Al": [[3.983, 4.081, 1.091], [5.627, 8.539, 0.577], [7.91, 1.68, 5.59], [3.426, 6.876, 1.838], [6.737, 5.76, 9.07], [0.971, 4.4, 6.365], [3.659, 10.38, 3.509], [6.572, 10.539, 2.757], [8.557, 9.531, 0.789], [6.126, 9.489, 5.411], [3.471, 2.208, 6.025], [9.83, 9.081, 3.25]], "Hf": [[5.869, 3.251, 3.905], [9.28, 3.87, 3.372], [8.967, 4.424, 7.526], [1.688, 5.268, 9.561], [9.955, 6.51, 4.874], [0.891, 2.831, 1.111], [2.847, 7.34, 5.071], [6.507, 9.574, 8.57], [1.454, 9.901, 1.034], [9.48, 7.782, 8.947], [6.757, 5.873, 2.343], [1.583, 9.935, 7.676], [9.39, 9.838, 6.393], [4.17, 7.546, 7.948], [9.326, 1.181, 9.421], [3.33, 1.68, 9.15], [6.134, 1.579, 0.456], [2.246, 4.199, 3.819], [8.521, 4.349, 0.277], [6.297, 2.495, 7.883], [0.21, 6.679, 1.587], [0.91, 1.045, 4.551], [6.551, 6.365, 5.956]], "O": [[9.306, 8.514, 4.899], [7.59, 0.72, 8.305], [9.504, 3.222, 9.327], [9.932, 4.317, 5.583], [9.586, 9.56, 9.825], [8.805, 6.202, 1.282], [1.466, 5.841, 5.504], [9.491, 3.01, 1.516], [4.452, 6.672, 6.043], [3.045, 6.05, 3.385], [0.9, 9.995, 5.749], [10.416, 0.496, 7.898], [1.806, 3.043, 5.728], [0.387, 5.201, 3.183], [2.107, 7.948, 1.328], [3.184, 5.987, 8.508], [2.655, 3.4, 2.053], [4.435, 2.69, 0.139], [9.635, 1.141, 5.349], [7.538, 10.497, 5.605], [0.081, 8.364, 7.509], [5.301, 0.854, 9.2], [8.556, 5.785, 9.131], [2.734, 0.993, 7.279], [8.563, 6.23, 6.507], [2.697, 8.396, 6.9], [6.163, 7.022, 8.028], [5.172, 7.338, 1.776], [2.021, 3.15, 9.834], [7.053, 2.988, 9.904], [6.541, 5.503, 0.209], [7.886, 2.774, 4.253], [0.412, 7.621, 3.467], [0.516, 6.944, 9.958], [3.258, 8.737, 3.858], [0.64, 2.727, 3.327], [3.989, 3.424, 4.691], [7.292, 8.533, 10.435], [5.384, 10.258, 4.007], [4.251, 2.824, 7.651], [7.545, 4.076, 2.152], [6.604, 7.916, 4.86], [3.004, 1.005, 4.648], [0.358, 1.052, 0.36], [6.156, 1.721, 2.5], [3.181, 5.576, 0.599], [5.693, 10.144, 1.26], [2.302, 10.398, 9.62], [6.715, 4.552, 7.741], [4.792, 8.611, 9.598], [0.457, 10.421, 3.006], [8.115, 9.683, 2.611], [8.115, 8.767, 7.682], [8.512, 5.858, 3.733], [10.046, 8.679, 1.457], [8.224, 2.68, 7.018], [6.271, 5.15, 4.409], [0.422, 4.777, 0.595], [2.928, 0.203, 1.936], [0.477, 4.822, 7.943], [5.134, 4.481, 2.321], [6.026, 2.126, 5.829], [8.014, 0.662, 0.415], [5.335, 9.365, 6.981]]}}, "run_times": ["melt and quench on the learned potential PET-MAD-S 1.6, 6 runs (96 to 104 atoms): 3,373 to 3,731 s each on 4 vCPUs (Intel Xeon).", "r²SCAN+rVV10 relaxation in VASP, 6 runs (96 to 104 atoms): 254 to 562 s each on 16 vCPUs (AMD EPYC, Intel Xeon).", "r²SCAN response to a field in VASP, 4 runs (96 to 104 atoms): 673 to 1,293 s each on 16 vCPUs (AMD EPYC, Intel Xeon).", "r²SCAN+rVV10 force constants in VASP, 4 runs (96 to 104 atoms): 468 to 662 s each on 16 vCPUs (AMD EPYC).", "r²SCAN+rVV10 elastic constants in VASP, 6 runs (96 to 104 atoms): 765 to 1,369 s each on 16 vCPUs (AMD EPYC, Intel Xeon).", "HSE06 levels in VASP, 4 runs (96 to 104 atoms): 140 to 217 s each on 16 vCPUs (AMD EPYC, Intel Xeon).", "r²SCAN optical spectrum in VASP, 4 runs (96 to 104 atoms): 490 to 588 s each on 16 vCPUs (AMD EPYC, Intel Xeon)."]}